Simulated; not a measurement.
{"formula": "Y3TaO7", "space_group": "C222_1", "property": "electronic permittivity and Born charges", "method": {"name": "HSE06 perturbation theory, with the ions held, on the structure from r²SCAN", "program": "dft", "known_error": "In our tests of HSE06 on 19 crystals without moments, the electronic permittivity was typically 2% from the measured one, and at worst 35% too low."}, "notes": ["The indices and the reflectance, at normal incidence, hold well below the gap and above the vibrations, and the polarisability is by Clausius and Mossotti's relation. A single permittivity is a mean over directions, and the single index and the reflectance follow from the mean electronic permittivity. The principal indices are listed lowest first, and the birefringence is their spread.", "Tensors have x along a and y in the plane of a and b, and a Born tensor is that of the atom at its site's listed position, with a row for each direction of the field. An element's sites are numbered in the structure's order.", "The structure's stability wasn't tested in HSE06.", "The values leave out spin–orbit coupling.", "The remaining notes are on the crystal's structure and ground state.", "In a wide-gap oxide of Ti, V, Nb, Ta, Mo or W, the gap in r²SCAN is typically 0 to 15% below the measured edge of absorption, by our tests."], "values": {"electronic_permittivity": 3.95, "refractive_index": 1.99, "principal_refractive_indices": [1.966, 1.998, 2.0], "birefringence": 0.034, "reflectance_below_the_gap": 0.109, "electronic_polarisability_Å3_per_formula_unit": 17.3, "electronic_permittivity_tensor": [[3.99, 0, 0], [0, 4.0, 0], [0, 0, 3.87]], "born_charges_e": [{"site": "Y1", "mean": 3.75, "tensor": [[3.72, 0, 0], [0, 3.48, 0.04], [0, 0.01, 4.04]]}, {"site": "Y2", "mean": 3.91, "tensor": [[3.79, -0.08, -0.21], [0.13, 4.23, 0.01], [-0.08, -0.06, 3.72]]}, {"site": "Ta", "mean": 6.59, "tensor": [[6.86, 0, 0], [0, 6.5, -0.42], [0, -1.05, 6.41]]}, {"site": "O1", "mean": -2.56, "tensor": [[-2.77, 0, -0.19], [0, -2.68, 0], [-0.14, 0, -2.23]]}, {"site": "O2", "mean": -2.73, "tensor": [[-1.6, 0, -0.03], [0, -2.04, 0], [-0.03, 0, -4.54]]}, {"site": "O3", "mean": -2.54, "tensor": [[-2.78, 0, -0.14], [0, -2.4, 0], [-0.17, 0, -2.44]]}, {"site": "O4", "mean": -2.57, "tensor": [[-2.61, 1.31, -0.26], [1.25, -2.92, 0.27], [-0.32, 0.35, -2.18]]}, {"site": "O5", "mean": -2.59, "tensor": [[-2.89, 0.83, 0.09], [0.8, -2.74, -0.13], [0.26, -0.3, -2.15]]}]}, "structure": {"cell": {"a": 7.506, "b": 10.491, "c": 7.431}, "sites": [["Y", "4a", -0.0327, 0, 0], ["Y", "8c", 0.2328, 0.2675, 0.2579], ["Ta", "4a", 0.4982, 0, 0], ["O", "4b", 0, 0.1396, 0.25], ["O", "4b", 0, 0.4331, 0.25], ["O", "4b", 0, 0.8711, 0.25], ["O", "8c", 0.1803, 0.3717, 0.5423], ["O", "8c", 0.2046, 0.3772, 0.9755]], "relaxed_in": "r²SCAN", "starting_structure": "a measured one from the Crystallography Open Database"}, "ground_state": {"method": "r²SCAN", "program": "dft", "energy_above_hull_meV_per_atom": 0, "magnetic_order": "none"}, "notes_on_the_results": {"notes": ["The field's k-mesh was a little too coarse. So the response is corrected by two thirds of the change that r²SCAN shows from that mesh to a converged one, since HSE06's electronic permittivity changed by about that share in our tests. Uncorrected, its mean is 3.89."]}, "run_times": {"this_property": ["HSE06 single point (22 atoms, 8 k-points): 19 s on 16 vCPUs (AMD EPYC).", "HSE06 DFPT permittivity and Born charges with their ground state (22 atoms, 8 k-points): 8.4 min on 16 vCPUs (AMD EPYC).", "r²SCAN DFPT permittivity and Born charges with their ground state (22 atoms, 8 k-points): 93 s on 4 vCPUs (AMD EPYC).", "r²SCAN DFPT permittivity and Born charges with their ground state (22 atoms, 36 k-points, 144-point k-mesh for the field's response in a reduced basis): 69 s on 16 vCPUs (AMD EPYC).", "Together these used 2.7 vCPU-hours."]}}